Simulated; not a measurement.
{"formula": "CuInZrSe3", "space_group": "Cmcm", "property": "point defect", "of": {"defect": "Sn on In's site"}, "method": {"name": "HSE06 supercell at one k-point, with the atoms held where r²SCAN left them after a search in PBEsol, and corrected for its size", "program": "VASP 6.6.1, with our DFT code for the band gap and the permittivities, and pydefect 0.10.1 for the correction"}, "notes": ["Only the nearest neighbours are listed, so longer bonds may be left out.", "A shallow level's depth isn't the hybrid's own, since the model takes its mass and permittivity from the study in r²SCAN.", "The remaining notes are on the crystal's structure and ground state.", "r²SCAN puts Cu's and Ag's filled d levels too high, so such a compound's gap is typically 0.6 to 1.1 eV too narrow, and can close."], "caution": "Some of these results are doubtful; see the notes after them.", "values": {"host_band_gap_eV": 0.79, "stable_charges": [1, 0], "transition_levels": [{"charges": "+1/0", "above_valence_band_eV": 0.79, "below_conduction_band_eV": 0.0, "kind": "shallow donor"}]}, "structure": {"cell": {"a": 3.845, "b": 14.425, "c": 10.137}, "sites": [["Cu", "4c", 0, 0.4647, 0.25], ["In", "4c", 0, 0.749, 0.25], ["Zr", "4a", 0, 0, 0], ["Se", "4c", 0, 0.0691, 0.25], ["Se", "8f", 0, 0.3716, 0.0532]], "relaxed_in": "r²SCAN", "starting_structure": "a calculated one from the Alexandria database"}, "ground_state": {"method": "r²SCAN", "program": "our DFT code", "energy_above_hull_meV_per_atom": 51, "magnetic_order": "none"}, "notes_on_the_results": {"notes": ["Charges from +1 to −1 were calculated, in a supercell of 60 atoms whose images lie 10.1 Å apart. There, at one mean-value k-point, away from Γ, VASP relaxed ten defect structures with PBEsol, and then, with r²SCAN, the best at each charge that the defect held. A relaxation stops, often at its first step in the second functional, once it is predicted to gain under 4 meV more in the first or 8 meV in the second, and that gain is counted. One that runs out of steps may have up to 50 meV left. The size correction (after Kumagai and Oba) uses a static permittivity of 40 to 75 by axis, from our DFT code's perturbation theory with r²SCAN. That functional gives this crystal a direct gap of only 0.44 eV, so the permittivity is a rough one, from a coarse k-mesh that avoids the points of high symmetry.", "VASP then ran HSE06 on two of the defect's structures and on the perfect cell, with the atoms held. Those are the states that were stable in r²SCAN or might become so, and the hybrid hasn't tested any other charge. The valence-band top is the perfect cell's highest level, moved by r²SCAN's step from its k-point to the true top, and the gap of 0.8 eV is HSE06's by our DFT code.", "As the Fermi level rises through the gap, the defect's charge goes from +1 to 0. (+1/0) is shallow: no deeper state of its electron was found, and a hydrogen-like model with a calculated band mass of 0.51 free-electron masses binds it by under 0.01 eV. No negative state was found to be stable in the gap.", "Counting from the valence-band top, the study from r²SCAN's energies, in the same gap, has (+1/0) shallow, under 0.01 eV from the conduction-band bottom by a hydrogen-like model.", "At a charge of +1, it has 4 Se at 2.94 to 2.98 Å, 2 Cu at 3.05 Å and 2 In at 3.99 Å, where In had 8 Se at 3.23 to 3.53 Å, 2 Cu at 3.66 Å and 2 In at 3.84 Å (of which 4 Se are now 3.69 to 3.89 Å away), and lies 0.6 Å off the site.", "In HSE06 some of the charge is in a band at a charge of 0, so that state is left out.", "At a charge of −1 the extra electrons spread widely from each of the search's usual starting structures that settled in PBEsol, whose conduction band lies too low. So four distorted starting structures were relaxed again at a k-point where that band lies 0.36 eV higher. None gave a settled structure with those electrons localised in the gap. A DX centre isn't ruled out.", "These further numbers aren't settled. A state at a charge of 0 isn't counted, since some of the charge is in a band. If it is counted, then by HSE06's own states, at +1 and 0, (+1/0) lies 0.13 eV below the conduction-band bottom. The energy of so spread an electron depends on the cell. At its one k-point, the perfect crystal's lowest empty level lies 0.08 eV above the conduction-band bottom, and the electron gains up to 0.09 eV by exchange with itself."], "on_the_method": {"known_error": "Twenty donors' levels were 0.13 eV from measured ones on average, but the eight deeper than 0.1 eV were 0.3 off and the worst 1.2."}}, "run_times": {"this_property": ["Our DFT code, r²SCAN single point, 2 runs (12 atoms): 12 s (48 k-points) and 21 s (144 k-points) on 4 vCPUs (AMD EPYC).", "Our DFT code, HSE06 single point with band energies (12 atoms, 81 k-points, bands at 4 k-points): 4.2 min on 16 vCPUs (AMD EPYC).", "Our DFT code, HSE06 single point (12 atoms, 81 k-points): 1.8 min on 16 vCPUs (AMD EPYC).", "Our DFT code, r²SCAN single point with band energies (12 atoms, 80 k-points, bands at 4 k-points): 17 s on 4 vCPUs (AMD EPYC).", "Our DFT code, r²SCAN DFPT permittivity and Born charges with their ground state (12 atoms, 48 k-points): 4.4 min on 16 vCPUs (AMD EPYC).", "Our DFT code, r²SCAN DFPT Γ-point phonons with their ground state (12 atoms, 48 k-points): 22 min on 16 vCPUs (AMD EPYC).", "pydefect, finite-size charge corrections, 10 runs: 2 to 3 s each on 4 vCPUs (AMD EPYC), summing to 23 s.", "Its runs, timed or not, include those on the perfect crystal, and the semilocal search for the defect's structures."]}}